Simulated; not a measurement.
{"formula": "Ca3YTi4O12", "space_group": "Pm", "property": "magnetic ground state among collinear orders", "method": {"name": "r²SCAN", "program": "dft", "known_error": "On oxides and halides that come out as metals without a U in our tests, it told rightly whether a magnet has a net moment or is an antiferromagnet in 25 of 44, and gave moments to 32 of 38 that have no magnetic order. Its competing phases and elements may have used any of our builds. Put on one zero, their energies agreed within 0.13 meV per atom in nine of ten, but about one magnetic run in fifty ended in another state."}, "notes": ["The moments are spins alone, and a site's is that within a sphere whose radius is about 0.4 of its atom's shortest bond.", "A label such as Ti1 counts that element's sites, in the structure's order.", "The polarisation is averaged over about 0.1 eV.", "Without a U, r²SCAN can turn an insulating oxide or halide with moments into a metal.", "r²SCAN can give a metal moments that are too large, or that the real one lacks, and can choose the wrong order."], "caution": "Some of these results are doubtful; see the notes after them.", "values": {"magnetic_order": "ferromagnetic", "kind_of_order_is_decided_in_this_method": false, "net_moment_μB_per_formula_unit": 0.95, "magnetisation_T": 0.05, "site_moments_μB": {"Ti1": 0.18, "Ti2": 0.18}, "spin_polarisation_at_fermi_level_percent": 55, "list_of_orders": [{"order": "parallel spins", "energy_meV_per_magnetic_atom": 0}, {"order": "no moments", "energy_meV_per_magnetic_atom": 4.2}]}, "structure": {"cell": {"a": 5.349, "b": 7.635, "c": 5.487, "beta": 90.17}, "sites": [["Ca", "1a", 0, 0, 0], ["Ca", "1a", 0.4803, 0, 0.4961], ["Ca", "1b", 0.5023, 0.5, 0.5925], ["Y", "1b", 0.9796, 0.5, 0.1036], ["Ti", "2c", 0.4888, 0.2482, 0.0432], ["Ti", "2c", 0.9934, 0.2482, 0.5478], ["O", "1a", 0.5691, 0, 0.0661], ["O", "1a", 0.9092, 0, 0.5673], ["O", "1b", 0.0739, 0.5, 0.5173], ["O", "1b", 0.3961, 0.5, 0.0212], ["O", "2c", 0.1943, 0.2127, 0.2487], ["O", "2c", 0.2886, 0.2078, 0.7492], ["O", "2c", 0.7029, 0.2985, 0.331], ["O", "2c", 0.7919, 0.2996, 0.8429]], "relaxed_in": "r²SCAN", "starting_structure": "a calculated one from the Materials Project"}, "ground_state": {"method": "r²SCAN", "program": "dft", "energy_above_hull_meV_per_atom": 0}, "notes_on_the_results": {"notes": ["By their coarse meshes of k-points, the list's energies can be several meV off.", "The magnetic order is undecided, since the lowest states are too close to rank with confidence. One of them has no moments, and the values are for another. The pairs that O bridges at over 140° are Ti–O–Ti at 3.79 to 3.86 Å (148 to 154°).", "This is the lowest state found from seven collinear starts. The list's distances and energies, per Ti, are from rougher runs with fewer k-points, on the structure relaxed from parallel spins. With the full k-points, and relaxed only where that promised a gain, the best other state lies 0.5 meV per Ti higher.", "The ground state's Fermi level lies about 0.5 eV above a gap of about 3.0 eV, with 1 electron between them for every 20 atoms. A functional without exact exchange, or a high symmetry, can spread out a carrier that the real crystal traps. It isn't a half-metal: the minority spin has a gap of 3.40 eV, but the Fermi level lies 0.06 eV above it."]}}